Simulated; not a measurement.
{"formula": "NiPtBi4", "space_group": "P2_1/c", "property": "relaxed structure and formation energy", "method": {"name": "r²SCAN+rVV10", "program": "dft"}, "notes": ["A learned potential took the relaxation's first steps, and DFT finished it. No distortion of lower symmetry was looked for, except any that an order of spins or orbitals brings, so the crystal may be unstable against one.", "The hull is built from a list of measured and predicted phases of these elements, in the same method. Most of those were relaxed by a learned potential and then loosely by DFT, which in a few left the potential's cell as it was.", "In our tests the cohesive energies of 22 transition metals missed by 0.4 eV per atom on average, and a compound carries its elements' errors in proportion.", "Without spin–orbit coupling, which lowers free atoms of Tl, Pb, Bi and Po, the cohesive energy is too high.", "The states at the Fermi level are averaged over about 0.1 eV.", "A label such as Bi1 counts that element's sites, in the structure's order.", "The formation energy is relative to ferromagnetic fcc Ni, fcc Pt and rhombohedral Bi.", "Our list of phases has no other structure of this formula, so none was compared."], "values": {"formation_energy_eV_per_atom": -0.111, "energy_above_hull_meV_per_atom": 27, "cohesive_energy_eV_per_atom": 3.65, "band_gap_eV": 0.0, "states_at_fermi_level_per_eV_per_atom": 0.33, "unenhanced_sommerfeld_coefficient_mJ_per_K2_per_mol_of_atoms": 0.77, "density_g_per_cm3": 12.48, "volume_Å3_per_atom": 24.17, "magnetic_order": "none", "formation_energy_with_spin_orbit_eV_per_atom": -0.056, "band_gap_with_spin_orbit_eV": 0.0, "states_at_fermi_level_with_spin_orbit_per_eV_per_atom": 0.29, "dimensions_of_bonding": 3, "is_polar": false, "nearest_neighbours_Å": {"Ni–Bi": 2.65, "Pt–Bi": 2.77}, "neighbours": {"Ni": "6 Bi (2 at 2.65 and 4 at 2.70 Å) [octahedron, angles 84 to 96°]", "Pt": "6 Bi (4 at 2.77 and 2 at 2.81 Å) [octahedron, angles 83 to 97°]", "Bi1": "2 Ni at 2.70 Å, 1 Pt at 2.81 Å and 1 Bi at 3.05 Å", "Bi2": "1 Ni at 2.65 Å, 2 Pt at 2.77 Å and 1 Bi at 3.02 Å"}, "lowest_mixture_of_other_formulas": [{"formula": "NiBi2", "space_group": "Pnnm", "share_of_atoms": 0.5, "formation_energy_eV_per_atom": -0.003, "structure_is_by_analogy": true}, {"formula": "PtBi2", "space_group": "Pbca", "share_of_atoms": 0.5, "formation_energy_eV_per_atom": -0.274, "structure_is_from": "the Materials Project"}], "energy_above_that_mixture_meV_per_atom": 27}, "structure": {"cell": {"a": 6.623, "b": 6.619, "c": 6.617, "beta": 90.59}, "sites": [["Ni", "2a", 0, 0, 0], ["Pt", "2d", 0.5, 0, 0.5], ["Bi", "4e", 0.1251, 0.137, 0.6382], ["Bi", "4e", 0.3591, 0.6265, 0.6252]], "relaxed_in": "r²SCAN+rVV10", "before_relaxation": {"source": "a calculated one from the Alexandria database", "space_group": "P2_1/c", "cell": {"a": 6.708, "b": 6.703, "c": 6.706, "beta": 90.37}, "sites": [["Ni", "2a", 0, 0, 0], ["Pt", "2d", 0.5, 0, 0.5], ["Bi", "4e", 0.1254, 0.1379, 0.6383], ["Bi", "4e", 0.3585, 0.6269, 0.6267]]}}, "notes_on_the_results": {"notes": ["The values with spin–orbit coupling rest on a further run, with no atom moved. All the others leave it out. In our tests on four compounds of Pb, formation energies lay 0.12 eV per atom below measured enthalpies on average without the coupling, and 0.03 below with it. The coupling's change in the states at the Fermi level is only rough, above all near a band's edge, since its tetrahedra aren't corrected for the bands' curvature.", "No lower state came from starting with parallel or opposed spins."], "on_the_method": {"known_error": "On compounds with a large volume per atom in our tests, it missed measured formation enthalpies by 0.06 eV per atom and volumes by 1.7% on average. Its competing phases and elements may have used any of our builds. Put on one zero, their energies agreed within 0.13 meV per atom in nine of ten, but about one magnetic run in fifty ended in another state."}}, "run_times": {"relaxation_and_ground_state": ["The learned potential PET-OMat, first guess at the structure, which DFT may not use (12 atoms): 8 s on 4 vCPUs (AMD EPYC).", "r²SCAN+rVV10 single point (12 atoms, 36 k-points, spin-polarised): 25 s on 4 vCPUs (Intel Xeon).", "r²SCAN+rVV10 single point, 11 runs: from 6 s (12 atoms, 108 k-points, light settings) to 45 s (24 atoms, 4×4×4 k-mesh, spin-polarised, light settings) on 16 vCPUs, summing to 3.8 min.", "r²SCAN+rVV10 relaxation (12 atoms, 128 k-points, 6 steps): 20 s on 16 vCPUs (AMD EPYC).", "r²SCAN+rVV10 single point with band energies (12 atoms, 150 k-points, bands at 236 k-points): 21 s on 16 vCPUs (AMD EPYC).", "r²SCAN+rVV10 single point with density of states (12 atoms, 72 k-points, 576-point k-mesh for the density of states): 13 s on 16 vCPUs (AMD EPYC).", "r²SCAN+rVV10+SOC single point with density of states (12 atoms, 72 k-points, 576-point k-mesh for the density of states): 97 s on 16 vCPUs (Intel Xeon).", "Together these used 1.7 vCPU-hours."]}}